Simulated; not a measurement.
{"formula": "YPS4", "space_group": "I4_1/acd", "property": "band gap", "method": {"name": "HSE06, without phonons or spin–orbit coupling, but for the values that name the coupling", "program": "dft", "known_error": "In our tests on 150 semiconductors to which it gave 1 to 4 eV, HSE06 missed the measured gap by 0.3 eV on average, and was up to about 1 eV too narrow in ionic ones."}, "notes": ["HSE06's band edges were sought on its k-mesh, at points where the ground state's bands lie at or near their edges, and where its own levels pointed to a narrower gap. So a place that symmetry doesn't fix is usually taken from those bands, and is only rough.", "Coordinates of k are in the reciprocal axes of the conventional cell."], "caution": "The crystal's structure or ground state is in some doubt; see the notes after the results.", "structure": {"origin_choice": 2, "cell": {"a": 10.74, "c": 19.095}, "sites": [["Y", "8a", 0, 0.25, 0.375], ["Y", "8b", 0, 0.25, 0.125], ["P", "16e", 0.0377, 0, 0.25], ["S", "32g", 0.0661, 0.0043, 0.8391], ["S", "32g", 0.0882, 0.1133, 0.0034]], "relaxed_in": "r²SCAN", "starting_structure": "a measured one from the Crystallography Open Database"}, "values": {"band_gap_eV": 3.21, "gap_type": "indirect, but nearly direct", "valence_top_at": "zone-boundary point k = (0, 0, 1)", "conduction_bottom_at": "near k = (0.22, 0, 1)", "least_direct_gap_eV": 3.23, "least_direct_gap_at": "near k = (0.16, 0, 1)", "band_gap_with_spin_orbit_eV": 3.2}, "ground_state": {"method": "r²SCAN", "program": "dft", "energy_above_hull_meV_per_atom": 0, "band_gap_eV": 2.56, "magnetic_order": "none"}, "notes_on_the_results": {"notes": ["At their nearest, the two edges' k-points lie 0.13 Å⁻¹ apart.", "The gap with spin–orbit coupling is HSE06's, less the 0.01 eV that the coupling takes from the gap in r²SCAN on this structure.", "The remaining notes are on the crystal's structure and ground state.", "Only estimates put some other structures of this formula higher, so one may still be lower. They rest on stored DFT results in the DFT code's r²SCAN+rVV10, shifted by a fit to the scale of the DFT code's r²SCAN. Only the shift depends on structures that a learned potential relaxed."]}, "run_times": {"this_property": ["HSE06 single point with band energies (48 atoms, 2×2×2 k-mesh, bands at 3 k-points): 42 s on 32 vCPUs (AMD EPYC).", "r²SCAN+SOC single point with band energies (48 atoms, 16 k-points, with a search for the band edges over many further k-points): 69 s on 16 vCPUs (AMD EPYC).", "Together these used 41 vCPU-minutes.", "Of these, the runs added for a study of the band edges with spin–orbit coupling (methods run: r²SCAN+SOC) used 18 vCPU-minutes.", "A calculation may also rest on runs that weren't added for it."]}}